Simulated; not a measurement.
{"formula": "YbHgO2", "space_group": "R-3m", "property": "Bader charges", "method": {"name": "r²SCAN, with Bader's analysis of the density", "program": "our DFT code", "known_error": "In our tests on over 100 crystals, our DFT code's and VASP's mean charges of an element differed by 0.01 e in the median, and by about 0.3 e at most, in perchlorates, where our DFT code's match a calculation with all the electrons."}, "notes": ["A Bader charge is not an oxidation state: in a salt it's usually smaller, and in an alloy it also counts how the atoms share the space.", "Our own script averages the atoms' charges, and gives any maximum of the density on a bond between two like atoms of a non-metal or metalloid to those atoms.", "Electrons between the atoms, as in an electride, count as an atom's unless the density has a maximum there.", "The values leave out spin–orbit coupling.", "The remaining notes are on the crystal's structure and ground state.", "r²SCAN binds trivalent Yb too weakly, by about 0.6 eV for each Yb atom beyond its usual error, and divalent YbCl₂ by 0.4, in our tests against measurement. It also puts Yb's filled 4f levels too high, which narrows the gap of a compound of divalent Yb or closes it.", "r²SCAN can give a metal moments that are too large, or that the real one lacks, and can choose the wrong order."], "caution": "The crystal's structure or ground state is in some doubt; see the notes after the results.", "values": {"mean_charges_e": {"Yb": 2.07, "Hg": 0.48, "O": -1.27}, "mean_basin_volumes_Å3": {"Yb": 12.6, "Hg": 26.1, "O": 14.4}}, "structure": {"cell": {"a": 3.416, "c": 20.039}, "sites": [["Yb", "3a", 0, 0, 0], ["Hg", "3b", 0, 0, 0.5], ["O", "6c", 0, 0, 0.3869]], "relaxed_in": "r²SCAN", "starting_structure": "a calculated one from the Alexandria database"}, "ground_state": {"method": "r²SCAN", "program": "our DFT code", "energy_above_hull_meV_per_atom": 193, "magnetic_order": "antiferromagnetic"}, "notes_on_the_results": {"notes": ["The remaining notes are on the crystal's structure and ground state.", "With an open 4f shell on Yb, the crystal may really have a gap: in our tests r²SCAN left none in NaYbS₂, to which HSE06 gave 2.2 eV."]}, "run_times": {"this_property": ["Our DFT code, r²SCAN single point with Bader charges (16 atoms, 800 k-points, spin-polarised): 99 s on 16 vCPUs (AMD EPYC)."]}}